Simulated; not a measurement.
{"formula": "Cu5Au3Zn3", "space_group": "Cm", "property": "plasma frequency and Fermi velocity", "method": {"name": "r²SCAN", "program": "The DFT code and BoltzTraP2 26.3.1", "known_error": "In our tests on 28 metals, its plasma frequencies missed the measured ones by 13% in the median and were mostly too high, most of all in the magnets Fe and FeSn, at 1.7 and 2.6 times the measured."}, "notes": ["BoltzTraP2 interpolated the bands from 2760 irreducible k-points. The sums over the Fermi surface are at 300 K, without spin–orbit coupling. The plasma frequency is Drude's, unscreened. All electrons are taken to have one mean free path λ, which isn't calculated. Correlations that make electrons heavier are left out."], "structure": {"cell": {"a": 7.533, "b": 10.114, "c": 4.477, "beta": 113.62}, "sites": [["Cu", "2a", 0, 0, 0], ["Cu", "4b", 0.1643, 0.3648, 0.6125], ["Cu", "4b", 0.2987, 0.1305, 0.3899], ["Au", "2a", 0.6924, 0, 0.1319], ["Au", "4b", 0.4755, 0.2331, 0.9969], ["Zn", "2a", 0.3046, 0, 0.8989], ["Zn", "4b", 0.4928, 0.363, 0.5092]], "relaxed_in": "r²SCAN", "starting_structure": "a calculated one from the Alexandria database"}, "values": {"plasma_frequency_eV": 6.47, "rms_fermi_velocity_1e5_m_per_s": 9.36, "resistivity_times_mean_free_path_1e-16_ohm_m2": 11.5, "lowest_plasma_frequency_eV": 5.33, "highest_plasma_frequency_eV": 7.37, "resistivity_times_mean_free_path_along_best_axis_1e-16_ohm_m2": 8.88, "resistivity_times_mean_free_path_along_worst_axis_1e-16_ohm_m2": 15.7}, "ground_state": {"method": "r²SCAN", "program": "dft", "energy_above_hull_meV_per_atom": 67, "magnetic_order": "none"}, "notes_on_the_results": {"notes": ["The plasma frequency is 7.37 eV at 7° from c, 6.54 along b and 5.33 at 7° from the normal to the bc plane, with a root mean square of 6.47. On their own k-mesh, these sums have 0.26 states per eV and atom at the Fermi level.", "The resistivity times λ is 8.88 × 10⁻¹⁶ Ω m² at 7° from c, 11.8 along b and 15.7 at 7° from the normal to the bc plane, with a harmonic mean of 11.5."]}, "run_times": {"this_property": ["r²SCAN single point with band energies, 11 runs (11 atoms, 288 k-points): from 23 s (bands at 140 k-points) to 52 s (bands at 690 k-points) on 16 vCPUs, summing to 6.2 min.", "BoltzTraP2, band interpolation and Boltzmann transport, 4 runs (11 atoms, 7 bands): from 13 s (416 irreducible k-points) to 62 s (2,760 irreducible k-points) on 4 vCPUs (Intel Xeon), summing to 1.8 min.", "Together these used 1.8 vCPU-hours."]}}